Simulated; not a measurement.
{"formula": "Co2V2O5(SeO3)2", "space_group": "P2_1/m", "property": "electric field gradients and quadrupole couplings", "method": {"name": "r²SCAN+U (U = 2.3 eV on Co and 1 eV on V)", "program": "dft", "known_error": "In our tests on 74 crystals, none a known magnet or with a U, 83 quadrupole couplings lay typically 10% from the measured ones, but small ones can be far off, and in four salts with nearly degenerate d orbitals Fe's Mössbauer splittings were mostly 1.6 to 3 times too large."}, "notes": ["The gradients are for atoms at rest. Vzz is the tensor's principal value of largest size. A coupling is the size of eQVzz/h, for the isotope's tabulated quadrupole moment Q (Stone, IAEA, INDC(NDS)-0833, 2021). A site's number counts its element's sites in the structure's order.", "The gradients are those of the magnetic state, whose order, uneven filling of the orbitals or slight distortion can give a site a gradient or an asymmetry that the structure's symmetry forbids. Where it makes a site's atoms differ, the largest is given. An NQR line leaves out the hyperfine field of that order, which would split it.", "The remaining notes are on the crystal's structure and ground state.", "In our tests on oxides, the gap in r²SCAN with a U missed measured ones by 0.5 eV on average, and was about as often too wide as too narrow.", "r²SCAN+U can choose the wrong magnetic order, or give one to a crystal that really has none."], "caution": "Some of these results are doubtful; see the notes after them.", "values": {"sites": {"Co": {"Vzz_1e21_V_per_m2": 9.23, "asymmetry": 0.61, "isotope": "59Co", "quadrupole_coupling_size_MHz": 93.7, "highest_NQR_line_MHz": 19.3}, "V": {"Vzz_1e21_V_per_m2": 3.75, "asymmetry": 0.99, "isotope": "51V", "quadrupole_coupling_size_MHz": 4.72, "highest_NQR_line_MHz": 0.905}, "Se1": {"Vzz_1e21_V_per_m2": -35.1, "asymmetry": 0.12}, "Se2": {"Vzz_1e21_V_per_m2": -37.4, "asymmetry": 0.18}, "O1": {"Vzz_1e21_V_per_m2": 14.1, "asymmetry": 0.52, "isotope": "17O", "quadrupole_coupling_size_MHz": 8.7, "highest_NQR_line_MHz": 2.49}, "O2": {"Vzz_1e21_V_per_m2": 4.56, "asymmetry": 0.38, "isotope": "17O", "quadrupole_coupling_size_MHz": 2.82, "highest_NQR_line_MHz": 0.825}, "O3": {"Vzz_1e21_V_per_m2": 14.7, "asymmetry": 0.28, "isotope": "17O", "quadrupole_coupling_size_MHz": 9.09, "highest_NQR_line_MHz": 2.69}, "O4": {"Vzz_1e21_V_per_m2": 13.8, "asymmetry": 0.37, "isotope": "17O", "quadrupole_coupling_size_MHz": 8.52, "highest_NQR_line_MHz": 2.49}, "O5": {"Vzz_1e21_V_per_m2": -3.65, "asymmetry": 0.16, "isotope": "17O", "quadrupole_coupling_size_MHz": 2.26, "highest_NQR_line_MHz": 0.673}, "O6": {"Vzz_1e21_V_per_m2": -3.41, "asymmetry": 0.45, "isotope": "17O", "quadrupole_coupling_size_MHz": 2.11, "highest_NQR_line_MHz": 0.61}, "O7": {"Vzz_1e21_V_per_m2": 12.7, "asymmetry": 0.51, "isotope": "17O", "quadrupole_coupling_size_MHz": 7.86, "highest_NQR_line_MHz": 2.25}}}, "structure": {"cell": {"a": 4.795, "b": 8.866, "c": 10.635, "beta": 101.12}, "sites": [["Co", "4f", 0.042, 0.07, 0.3663], ["V", "4f", 0.4642, 0.5617, 0.1495], ["Se", "2e", 0.6112, 0.25, 0.5499], ["Se", "2e", 0.8607, 0.25, 0.1016], ["O", "2e", 0.3121, 0.25, 0.4328], ["O", "2e", 0.682, 0.25, 0.8511], ["O", "2e", 0.8296, 0.25, 0.2553], ["O", "4f", 0.2121, 0.5973, 0.496], ["O", "4f", 0.2335, 0.041, 0.2082], ["O", "4f", 0.2495, 0.0764, 0.7395], ["O", "4f", 0.3741, 0.6002, 0.9525]], "relaxed_in": "r²SCAN+U (U = 2.3 eV on Co and 1 eV on V)", "starting_structure": "a measured one from the Crystallography Open Database"}, "ground_state": {"method": "r²SCAN+U", "program": "dft", "energy_above_hull_meV_per_atom": 0, "magnetic_order": "antiferromagnetic"}, "notes_on_the_results": {"notes": ["By Löwdin's projections, V's d orbitals hold 3.24 electrons, and dxy + dx²−y² − (dxz + dyz)/2 − dz² is +0.16, with z along the axis of Vzz. These counts move charge from anions to cations, so they compare only between sites with like neighbours, and to about 0.03 electron. A positive imbalance makes Vzz more positive, but uneven p orbitals, which aren't counted, often outweigh it.", "Where the asymmetry is near 1, Vzz's sign and axis say little.", "The remaining notes are on the crystal's structure and ground state.", "The electrons with a U may settle in several states, and this is the lowest that a search found in this cell."]}, "run_times": {"this_property": ["r²SCAN+U single point with electric field gradients (68 atoms, 48 k-points, spin-polarised): 2.4 min on 16 vCPUs (AMD EPYC).", "r²SCAN+U single point (68 atoms, 48 k-points, spin-polarised): 3.1 min on 16 vCPUs (AMD EPYC).", "Together these used 89 vCPU-minutes."]}}